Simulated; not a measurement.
{"formula": "Ba2H3I", "space_group": "P-3m1", "property": "spin–orbit splittings at the band edges", "method": {"name": "r²SCAN with spin–orbit coupling", "program": "dft", "known_error": "In our tests on 11 semiconductors with no atom heavier than tellurium, r²SCAN's split-off energies were typically 5% under the measured ones (in Carrier and Wei, arXiv:cond-mat/0403409), while its gaps are usually too narrow, and its spin splittings have had only one test against measurement (Sakano et al., arXiv:1205.3005)."}, "notes": ["The bands, and so the gap, were made self-consistent with spin–orbit coupling, with no atom moved.", "The crystal has an inversion, which with time reversal keeps every level twofold, so no band's spins are split.", "The remaining notes are on the crystal's structure and ground state.", "The gap in r²SCAN is typically 20 to 30% too narrow, by our tests."], "structure": {"cell": {"a": 4.511, "c": 8.094}, "sites": [["Ba", "2d", "1/3", "2/3", 0.184], ["H", "1a", 0, 0, 0], ["H", "2d", "1/3", "2/3", 0.8564], ["I", "1b", 0, 0, 0.5]], "relaxed_in": "r²SCAN", "starting_structure": "a calculated one from the Materials Project"}, "values": {"r²SCAN_gap_without_the_coupling_eV": 2.75, "r²SCAN_gap_with_the_coupling_eV": 2.75, "valence_top_at": "A", "conduction_bottom_at": "L", "valence_spin_splitting_meV": 0, "valence_spin_splitting_coefficient_α_eV_Å": 0, "conduction_spin_splitting_meV": 0, "conduction_spin_splitting_coefficient_α_eV_Å": 0}, "ground_state": {"method": "r²SCAN", "program": "dft", "energy_above_hull_meV_per_atom": 0, "magnetic_order": "none"}, "notes_on_the_results": {"notes": ["Without the coupling, neither edge is a threefold level that lies clear of the other bands, so no split-off energy is given."]}, "run_times": {"this_property": ["r²SCAN+SOC single point with band energies (6 atoms, 75 k-points, with a search for the band edges over many further k-points): 7 s on 16 vCPUs (AMD EPYC)."]}}